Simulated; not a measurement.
{"formula": "K4NpS5", "space_group": "I4/m", "property": "altermagnetism and spin splitting", "method": {"name": "r²SCAN+rVV10", "program": "dft", "known_error": "Its classing of a given order agreed with a second analysis for all 137 antiferromagnets in our tests, so it is as sure as the calculated order and structure."}, "notes": ["The values leave out spin–orbit coupling.", "The remaining notes are on the crystal's structure and ground state.", "A partly filled 5f shell has several states in r²SCAN, and a calculation can end in one that is up to 0.1 eV per atom above the lowest, with another gap and another ranking of the magnetic orders.", "The moments on neptunium are the spins alone, without the orbital moment, which opposes the spin and is usually as large or larger. The real moments on neptunium, and their order, may be quite different, or they may vanish.", "r²SCAN puts the filled 5f levels of neptunium too high and the empty ones too low, so the real gap may be much wider than r²SCAN's.", "With spin–orbit coupling a gap in r²SCAN+rVV10 is usually too narrow, so it needn't be nearer the real one than the gap without.", "r²SCAN+rVV10 can choose the wrong magnetic order, or give one to a crystal that really has none."], "caution": "The crystal's structure or ground state is in some doubt; see the notes after the results.", "structure": {"cell": {"a": 9.736, "c": 5.877}, "sites": [["K", "8h", 0.1956, 0.4057, 0], ["Np", "2a", 0, 0, 0], ["S", "2b", 0, 0, 0.5], ["S", "8h", 0.0817, 0.7571, 0]], "relaxed_in": "r²SCAN+rVV10", "starting_structure": "a calculated one, made by putting other elements into a structure from the Materials Project or the Crystallography Open Database and relaxing it with the learned potential PET-OMat"}, "values": {"is_altermagnet": false, "largest_spin_moment_within_a_sphere_μB": 1.74}, "ground_state": {"method": "r²SCAN+rVV10", "program": "dft", "energy_above_hull_meV_per_atom": 121, "magnetic_order": "antiferromagnetic"}, "notes_on_the_results": {"notes": ["In the calculated order, spins are opposed in all of the Np–Np pairs at 5.88 Å and in half at 7.49 Å. The real crystal's pattern can be another.", "It isn't an altermagnet, since a translation takes one spin's atoms to the other's, which makes the two spins' bands the same at every k-point. None of the orders that were searched is one.", "The remaining notes are on the crystal's structure and ground state.", "The crystal's relaxation moved far from the starting structure."]}}